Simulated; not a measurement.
{"formula": "K2Na3InCl6", "space_group": "C2/m", "property": "band gap", "method": {"name": "HSE06, without phonons or spin–orbit coupling, but for the values that name the coupling", "program": "dft", "known_error": "In our tests on 31 oxides and halides of Zn, Cd, Ga, In, Ge, Sn or Sb, HSE06's gap was nearly always narrower than the measured one, by 0.55 eV on average."}, "notes": ["HSE06's band edges were sought on its k-mesh, at points where the ground state's bands lie at or near their edges, and where its own levels pointed to a narrower gap. So a place that symmetry doesn't fix is usually taken from those bands, and is only rough.", "Coordinates of k are in the reciprocal axes of the conventional cell."], "values": {"band_gap_eV": 3.78, "gap_type": "indirect", "valence_top_at": "near k = (1, 0.19, −0.5)", "conduction_bottom_at": "zone-boundary point k = (0.5, 0.5, 0)", "least_direct_gap_eV": 4.01, "least_direct_gap_at": "zone-boundary point k = (0.5, 0.5, 0)", "band_gap_with_spin_orbit_eV": 3.76}, "structure": {"cell": {"a": 18.406, "b": 4.124, "c": 8.493, "beta": 105.6}, "sites": [["K", "4i", 0.3351, 0, 0.1723], ["Na", "2a", 0, 0, 0], ["Na", "4i", 0.3333, 0, 0.671], ["In", "2c", 0, 0, 0.5], ["Cl", "4i", 0.1613, 0, 0.0953], ["Cl", "4i", 0.1743, 0, 0.5637], ["Cl", "4i", 0.4918, 0, 0.7724]], "relaxed_in": "r²SCAN+rVV10", "starting_structure": "a calculated one from the Alexandria database"}, "ground_state": {"method": "r²SCAN+rVV10", "program": "dft", "energy_above_hull_meV_per_atom": 44, "band_gap_eV": 3.21, "magnetic_order": "none"}, "notes_on_the_results": {"notes": ["The gap with spin–orbit coupling is HSE06's, less the 0.02 eV that the coupling takes from the gap in r²SCAN on this structure."]}, "run_times": {"this_property": ["HSE06 single point with band energies (12 atoms, 25 k-points, bands at 7 k-points): 11 s on 16 vCPUs (AMD EPYC).", "r²SCAN single point, 2 runs (12 atoms): 9 s (36 k-points) and 24 s (135 k-points) on 4 vCPUs (Intel Xeon).", "r²SCAN single point with band energies (12 atoms, 36 k-points, bands at 87 k-points): 8 s on 16 vCPUs (Intel Xeon).", "r²SCAN single point with band energies, 2 runs (12 atoms, 36 k-points): 16 s (bands at 15 k-points) and 27 s (bands at 44 k-points) on 4 vCPUs (Intel Xeon).", "r²SCAN+SOC single point with band energies (12 atoms, 36 k-points, with a search for the band edges over many further k-points): 17 s on 16 vCPUs (Intel Xeon).", "Together these used 15 vCPU-minutes.", "Of these, the runs added for a study of the band edges with spin–orbit coupling (methods run: r²SCAN, r²SCAN+SOC) used 12 vCPU-minutes.", "A calculation may also rest on runs that weren't added for it."]}}